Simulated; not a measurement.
{"formula": "LiBi2PtO6", "space_group": "P2_1/c", "property": "band gap", "method": {"name": "HSE06, without phonons or spin–orbit coupling", "program": "dft", "known_error": "In our tests HSE06 left no gap in two magnets that are measured to have one of about 1 eV or more."}, "notes": ["The calculation keeps the crystal's symmetry, so it could miss a gap that needs orbitals or charges to order, or atoms to pair.", "Spin–orbit coupling, which is left out, can open a gap in a partly filled 4d or 5d shell.", "The remaining notes are on the crystal's structure and ground state.", "Without a U, r²SCAN can turn an insulating oxide or halide with moments into a metal.", "r²SCAN can give a metal moments that are too large, or that the real one lacks, and can choose the wrong order."], "caution": "Some of these results are doubtful; see the notes after them.", "structure": {"cell": {"a": 5.457, "b": 5.918, "c": 9.366, "beta": 124.71}, "sites": [["Li", "2a", 0, 0, 0], ["Bi", "4e", 0.2377, 0.0717, 0.7327], ["Pt", "2d", 0.5, 0, 0.5], ["O", "4e", 0.1478, 0.0511, 0.2575], ["O", "4e", 0.2122, 0.6681, 0.029], ["O", "4e", 0.3821, 0.2264, 0.0699]], "relaxed_in": "r²SCAN", "starting_structure": "a calculated one from the Alexandria database"}, "values": {"band_gap_eV": 0.0, "sizes_of_the_largest_moments_within_atomic_spheres_μB": {"O": 0.21, "Pt": 0.15}}, "ground_state": {"method": "r²SCAN", "program": "dft", "energy_above_hull_meV_per_atom": 24, "band_gap_eV": 0.0, "band_gap_with_spin_orbit_eV": 0.0, "magnetic_order": "ferromagnetic", "kind_of_order_is_decided_in_this_method": false}, "notes_on_the_results": {"notes": ["It isn't counted as a half-metal in HSE06: the majority spin has a gap of 3.03 eV, but the Fermi level lies at or beyond its lower edge.", "HSE06's run for the gap ends with other moments than the ground state's: the net moment per formula unit goes from 0.58 to 1.00 μB.", "The remaining notes are on the crystal's structure and ground state.", "The magnetic order is undecided, since the lowest states are too close to rank with confidence.", "The moments vanish in a run with spin–orbit coupling, so the magnetic order that is given may exist only without it."]}, "run_times": {"this_property": ["HSE06 single point with band energies (20 atoms, 60 k-points, bands at 12 k-points, spin-polarised): 74 s on 16 vCPUs (AMD EPYC).", "PBEsol+U single point (20 atoms, 12 k-points, spin-polarised): 14 s on 4 vCPUs (Intel Xeon).", "HSE06 single point (20 atoms, 60 k-points, spin-polarised): 3.5 min on 16 vCPUs (Intel Xeon).", "Together these used 77 vCPU-minutes."]}}